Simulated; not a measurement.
{"formula": "CsPuS2", "space_group": "R-3m", "property": "effective masses", "method": {"name": "r²SCAN+rVV10 without spin–orbit coupling or phonons, as the bare bands' conductivity masses, averaged over each edge's carriers at 300 K", "program": "The DFT code and BoltzTraP2 26.3.1", "known_error": "We have no test on magnets or on bands as narrow as its electrons', whose masses depend strongly on the functional, and whose real carriers often hop as small polarons."}, "notes": ["A carrier's mass is the harmonic mean over directions.", "The distance to the next band is the least at one k-point, among the states within 0.1 eV of the edge.", "The masses are averaged over magnetic domains.", "A density-of-states mass is that of one band with both spins which would hold as many carriers.", "The moments are held in their order, which a real crystal may have lost at 300 K. Another order, even of nearly the same energy, can halve or double a heavy mass.", "In reality an actinide's 5f bands are much changed by spin–orbit coupling and by correlation, which are left out, so the figures for any edge that is made of them are only a rough guide.", "Coordinates of k are in the reciprocal axes of the conventional cell.", "The remaining notes are on the crystal's structure and ground state.", "A partly filled 5f shell has several states in r²SCAN, and a calculation can end in one that is up to 0.1 eV per atom above the lowest, with another gap and another ranking of the magnetic orders.", "r²SCAN puts the filled 5f levels of plutonium too high and the empty ones too low, so the real gap may be much wider than r²SCAN's.", "r²SCAN+rVV10 can choose the wrong magnetic order, or give one to a crystal that really has none."], "caution": "Some of these results are doubtful; see the notes after them.", "structure": {"cell": {"a": 4.18, "c": 23.95}, "sites": [["Cs", "3a", 0, 0, 0], ["Pu", "3b", 0, 0, 0.5], ["S", "6c", 0, 0, 0.228]], "relaxed_in": "r²SCAN+rVV10", "starting_structure": "a calculated one from the Alexandria database"}, "values": {"electron_mass_mₑ": 9.6, "electron_masses_by_direction_mₑ": {"in the ab plane": 6.9, "along c": 42}, "electron_density_of_states_mass_mₑ": 11, "effective_density_of_conduction_states_at_300_K_per_cm3": 8.9e+20, "conduction_bottom_at": "zone-boundary point k = (0.5, 0, 0.5)", "distance_to_the_next_conduction_band_of_its_spin_eV": 0.05, "distance_to_the_conduction_bottom_of_the_other_spin_eV": 0.61, "hole_mass_mₑ": 0.72, "hole_masses_by_direction_mₑ": {"in the ab plane": 0.49, "along c": 7.3}, "hole_density_of_states_mass_mₑ": 0.64, "effective_density_of_valence_states_at_300_K_per_cm3": 1.3e+19, "valence_top_at": "Γ", "distance_to_the_next_valence_band_of_its_spin_eV": 0.48, "distance_to_the_valence_top_of_the_other_spin_eV": 2.08}, "ground_state": {"method": "r²SCAN+rVV10", "program": "dft", "energy_above_hull_meV_per_atom": 0, "magnetic_order": "ferromagnetic", "kind_of_order_is_decided_in_this_method": false}, "notes_on_the_results": {"notes": ["HSE06 puts the conduction bottom at zone-boundary point k = (0, 0.5, 1), so the electrons' masses may differ from these.", "The gap of these bands, 0.37 eV, is well under HSE06's, 1.54, so their edges may be other states than the real ones, or have other shapes.", "The remaining notes are on the crystal's structure and ground state.", "The ground state's moments on plutonium are the spins alone, without the orbital moments that spin–orbit coupling brings. The real moments on plutonium, and their order, may be quite different, or they may vanish.", "The gap depends on the magnetic order: on the k-points of the final runs in r²SCAN+rVV10, an order with opposed spins at +7.1 meV per Pu has a gap about 0.5 eV wider than the given order's.", "A distortion to a lower symmetry strains the crystal by up to 0.7%, which is averaged out in the structure that is given."]}, "run_times": {"this_property": ["r²SCAN+rVV10 single point with band energies, 5 runs (4 atoms, 324 k-points, spin-polarised): from 23 s (bands at 309 k-points) to 34 s (bands at 320 k-points) on 16 vCPUs, summing to 2.5 min.", "BoltzTraP2, band interpolation and Boltzmann transport (4 atoms, 5 bands, 665 irreducible k-points): 13 s on 4 vCPUs (AMD EPYC).", "Together these used 40 vCPU-minutes."]}}